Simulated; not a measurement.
{"formula": "PtCu3Au4", "space_group": "C2/m", "property": "electric field gradients and quadrupole couplings", "method": {"name": "r²SCAN", "program": "dft", "known_error": "These runs use's own PAW data, which differ from the ground state's."}, "notes": ["The gradients are for atoms at rest. Vzz is the tensor's principal value of largest size. A coupling is the size of eQVzz/h, for the isotope's tabulated quadrupole moment Q (Stone, IAEA, INDC(NDS)-0833, 2021). A site's number counts its element's sites in the structure's order.", "Spin–orbit coupling is left out, which can move the gradients at and beside Pt and Au. In our tests it moved some heavy elements' by next to nothing, and Bi's in Bi₂Se₃ by over half.", "At Pt, Cu1 and Cu2, a coarser mesh of k-points may change the gradient by up to a quarter, or by 0.04 × 10²¹ V/m² where it is small.", "We haven't compared a gradient at Pt with measurement, so the known error doesn't cover it."], "caution": "Some of these results are doubtful; see the notes after them.", "structure": {"cell": {"a": 18.276, "b": 2.865, "c": 4.813, "beta": 105.01}, "sites": [["Pt", "2a", 0, 0, 0], ["Cu", "2d", 0, 0.5, 0.5], ["Cu", "4i", 0.2503, 0, 0.2521], ["Au", "4i", 0.1284, 0, 0.4725], ["Au", "4i", 0.3691, 0, 0.0277]], "relaxed_in": "r²SCAN", "starting_structure": "a calculated one from the Alexandria database"}, "values": {"sites": {"Pt": {"Vzz_1e21_V_per_m2": 7.14, "asymmetry": 0.86}, "Cu1": {"Vzz_1e21_V_per_m2": -1.42, "asymmetry": 0.23, "isotope": "63Cu", "quadrupole_coupling_size_MHz": 7.55, "highest_NQR_line_MHz": 3.81}, "Cu2": {"Vzz_1e21_V_per_m2": -2.63, "asymmetry": 0.08, "isotope": "63Cu", "quadrupole_coupling_size_MHz": 14.0, "highest_NQR_line_MHz": 6.99}, "Au1": {"Vzz_1e21_V_per_m2": 7.24, "asymmetry": 0.7, "Vzz_axis": "at 53° to its shortest bond (to Cu)", "isotope": "197Au", "quadrupole_coupling_size_MHz": 95.8, "highest_NQR_line_MHz": 51.6}, "Au2": {"Vzz_1e21_V_per_m2": 6.11, "asymmetry": 0.22, "Vzz_axis": "towards a neighbouring Cu", "isotope": "197Au", "quadrupole_coupling_size_MHz": 80.8, "highest_NQR_line_MHz": 40.7}}}, "ground_state": {"method": "r²SCAN", "program": "dft", "energy_above_hull_meV_per_atom": 98, "magnetic_order": "none"}, "notes_on_the_results": {"notes": ["By Löwdin's projections in the DFT code, Au1's d orbitals hold 9.75 electrons, and dxy + dx²−y² − (dxz + dyz)/2 − dz² is 0.00, with z along the axis of Vzz; Au2's d orbitals hold 9.74 electrons, and dxy + dx²−y² − (dxz + dyz)/2 − dz² is 0.00, with z along the axis of Vzz. These counts move charge from anions to cations, so they compare only between sites with like neighbours, and to about 0.03 electron. A positive imbalance makes Vzz more positive, but uneven p orbitals, which aren't counted, often outweigh it.", "The gradient at Pt is what is left of large parts that cancel.", "The gradient at Au1 and Au2 is less sure than the known error says. Those of linear gold(I) were 11 to 38% too small, and those of square-planar gold(III) up to 1.9 mm/s off, most of all where the measured one is near zero.", "Where the asymmetry is near 1, Vzz's sign and axis say little."]}, "run_times": {"this_property": ["r²SCAN single point with electric field gradients (8 atoms, 3,240 k-points): 95 s on 16 vCPUs (Intel Xeon).", "r²SCAN single point with electric field gradients on a coarser k-mesh as a check (8 atoms, 1,536 k-points): 2.2 min on 4 vCPUs (Intel Xeon).", "r²SCAN single point (8 atoms, 784 k-points): 31 s on 16 vCPUs (Intel Xeon).", "Together these used 43 vCPU-minutes."]}}